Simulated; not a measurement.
{"formula": "Tl3CeY2S6", "space_group": "C2/m", "property": "refractive index and optical absorption", "method": {"name": "r²SCAN+rVV10 by independent particles, moved to HSE06's gap, without excitons, local fields, phonons or spin–orbit coupling", "program": "dft", "known_error": "We have no test on magnets, and in our tests on 54 other crystals with direct gaps over 1.2 eV, it missed the refractive index measured below the gap by 3% on average."}, "notes": ["Spin–orbit coupling, which is left out, splits a partly filled f shell, and may change the gap and this spectrum markedly.", "The onsets share the error of HSE06's gap. We have no test on such magnets, and in our tests on 44 magnetic insulators of 3d metals HSE06 missed the measured gap by 0.7 eV on average.", "Coordinates of k are in the reciprocal axes of the conventional cell.", "The remaining notes are on the crystal's structure and ground state.", "r²SCAN leaves the 4f electron of trivalent Ce at the Fermi level, which can make an insulator a metal. A partly filled 4f shell has several states in r²SCAN, and a calculation can end in one that is up to 0.1 eV per atom above the lowest.", "r²SCAN+rVV10 can choose the wrong magnetic order, or give one to a crystal that really has none."], "caution": "Some of these results are doubtful; see the notes after them.", "values": {"refractive_index_at_long_wavelengths": 2.36, "electronic_permittivity": 5.58, "refractive_index_at_589_nm": 2.46, "refractive_index_at_589_nm_by_polarisation": {"along a": 2.44, "along b": 2.44, "perpendicular to the ab plane": 2.49}, "birefringence_at_long_wavelengths": 0.046, "birefringence_at_589_nm": 0.052, "abbe_number": null, "onset_of_direct_absorption_at_1_per_μm_eV": 2.79, "onset_above_band_gap_eV": 0.51, "onset_of_direct_absorption_at_10_per_μm_eV": 4.97, "direct_absorption_at_589_nm_per_μm": 0, "efficiency_of_an_ideal_solar_cell_0.5_μm_thick_by_direct_absorption_percent": 3.9}, "structure": {"cell": {"a": 7.038, "b": 12.184, "c": 7.791, "beta": 107.51}, "sites": [["Tl", "2a", 0, 0, 0], ["Tl", "4g", 0, 0.335, 0], ["Ce", "2d", 0, 0.5, 0.5], ["Y", "4h", 0, 0.1667, 0.5], ["S", "4i", 0.2234, 0, 0.7004], ["S", "8j", 0.2394, 0.3282, 0.703]], "relaxed_in": "r²SCAN+rVV10", "starting_structure": "a calculated one from the Alexandria database"}, "ground_state": {"method": "r²SCAN+rVV10", "program": "dft", "energy_above_hull_meV_per_atom": 3, "magnetic_order": "ferromagnetic", "kind_of_order_is_decided_in_this_method": false}, "notes_on_the_results": {"notes": ["Every transition is moved up by 1.79 eV, which makes the least direct gap 2.66 eV, as in HSE06. The band gap in HSE06 is 2.28 eV, and without a phonon or the flip of a spin nothing is absorbed between the two.", "The transition across r²SCAN+rVV10's least direct gap, at a point near k = (0.56, 0.33, −0.51), is forbidden or nearly so: its Kane energy 2|p|²/m is under 0.01 eV. The first transition at that point whose mean Kane energy is 1 eV or more lies 2.89 eV higher.", "Some polarisation reaches 1 per μm at 2.78 eV, and each has done so by 2.94 eV. But they don't all reach it at once until 4.53 eV.", "Up to 10 eV, the mean ε₂, smoothed by 0.1 eV, has peaks of 0.16 at 3.3 eV and 14 at 6.0 eV.", "The mean index rises by 0.0777 from 656 to 486 nm, for an Abbe number of 18.7, which doesn't count, since the crystal absorbs at or near those wavelengths.", "Sunlight (AM1.5G) offers 9.2 mA/cm² above the band gap of 2.28 eV, of which a film 500 nm thick on a mirror, with no reflection at its front, absorbs 2.2 by direct transitions. With only the radiative loss of a perfect absorber with that gap, a film's efficiency would be 3.9%. That is as uncertain as the absorption near the edge.", "The shift exceeds the gap that it corrects, so the strength of the absorption near the edge is uncertain. Where that absorption is strong, the index is uncertain too, even at long wavelengths. In a magnet one shift for all transitions is crude, and those within an ion's own shell, which colour many such crystals, are missing. With Tl, spin–orbit coupling could lower the edge by anything from almost nothing to about 1.2 eV, and no value from this spectrum is corrected for that. If p, d or f levels of Tl form a band edge, spin–orbit coupling mixes them, which can brighten a weak or forbidden transition, though not one that parity forbids, and can shrink the spread between polarisations. r²SCAN+rVV10 misplaces the f levels of Ce, so the transitions from or to them are unreliable.", "The remaining notes are on the crystal's structure and ground state.", "The magnetic order is undecided, since the lowest states are too close to rank with confidence.", "Beside the open 4f shell of trivalent Ce, the gap in r²SCAN+rVV10 usually opens at the 4f levels, and one of this size was typically a third of HSE06's in our tests."]}, "run_times": {"this_property": ["HSE06 single point with band energies (12 atoms, 3×3×3 k-mesh, bands at 6 k-points, spin-polarised): 3.8 min on 16 vCPUs (Intel Xeon).", "r²SCAN+rVV10 single point with independent-particle optics, 2 runs (12 atoms, 160 k-points, spin-polarised): 69 s (1 k-point for the optics, 41 empty bands) and 14 min (80 empty bands, k·p interpolation between the k-points) on 16 vCPUs (Intel Xeon).", "Together these used 5.1 vCPU-hours."]}}